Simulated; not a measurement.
{"formula": "Ba4AsPI2", "space_group": "P2/m", "property": "Bader charges", "method": {"name": "r²SCAN+rVV10, with Bader's analysis of the density", "program": "our DFT code", "known_error": "In our tests on over 100 crystals, our DFT code's and VASP's mean charges of an element differed by 0.01 e in the median, and by about 0.3 e at most, in perchlorates, where our DFT code's match a calculation with all the electrons."}, "notes": ["A Bader charge is not an oxidation state: in a salt it's usually smaller, and in an alloy it also counts how the atoms share the space.", "Our own script averages the atoms' charges, and gives any maximum of the density on a bond between two like atoms of a non-metal or metalloid to those atoms.", "The values leave out spin–orbit coupling.", "The remaining notes are on the crystal's structure and ground state.", "The gap in r²SCAN+rVV10 is typically 20 to 30% too narrow, by our tests."], "structure": {"cell": {"a": 8.261, "b": 4.769, "c": 8.686, "beta": 108.48}, "sites": [["Ba", "2m", 0.2691, 0, 0.7976], ["Ba", "2n", 0.2381, 0.5, 0.2039], ["As", "1a", 0, 0, 0], ["P", "1e", 0.5, 0.5, 0], ["I", "1f", 0, 0.5, 0.5], ["I", "1g", 0.5, 0, 0.5]], "relaxed_in": "r²SCAN+rVV10", "starting_structure": "a calculated one from the Alexandria database"}, "values": {"mean_charges_e": {"Ba": 1.36, "As": -1.87, "P": -1.91, "I": -0.82}, "mean_basin_volumes_Å3": {"Ba": 30.4, "As": 47.5, "P": 45.0, "I": 55.3}}, "ground_state": {"method": "r²SCAN+rVV10", "program": "our DFT code", "energy_above_hull_meV_per_atom": 1, "magnetic_order": "none"}, "run_times": {"this_property": ["Our DFT code, r²SCAN+rVV10 single point with Bader charges (8 atoms, 120 k-points): 61 s on 4 vCPUs (Intel Xeon)."]}}